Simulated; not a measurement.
{"formula": "K2TlTiCl6", "space_group": "P-1", "property": "a calculation that gave no result", "of": {"calculation": "magnetocrystalline anisotropy", "settings": {"functional": "r2SCAN", "self-consistent": false}}, "method": {"name": "magnetocrystalline anisotropy, for the crystal as relaxed in r²SCAN+U+rVV10 (U = 1.4 eV on Ti)", "program": "dft"}, "notes": ["The remaining notes are on the crystal's structure and ground state.", "In our tests on five chlorides and bromides, the gap in r²SCAN with a U was up to 1.5 eV too narrow.", "r²SCAN+U+rVV10 can choose the wrong magnetic order, or give one to a crystal that really has none.", "A U can give moments to a compound with one d electron that really has none, as it does the metal SrVO₃, and VO₂, whose ions really pair.", "With a U, an order of the d orbitals can distort a crystal far more than it really does."], "caution": "The crystal's structure or ground state is in some doubt; see the notes after the results.", "structure": {"cell": {"a": 6.9, "b": 7.088, "c": 7.594, "alpha": 65.05, "beta": 64.01, "gamma": 64.97}, "sites": [["K", "2i", 0.273, 0.2398, 0.2695], ["Tl", "1a", 0, 0, 0], ["Ti", "1h", 0.5, 0.5, 0.5], ["Cl", "2i", 0.1717, 0.3775, 0.6601], ["Cl", "2i", 0.2798, 0.8167, 0.6328], ["Cl", "2i", 0.3971, 0.7117, 0.1824]], "relaxed_in": "r²SCAN+U+rVV10 (U = 1.4 eV on Ti)", "starting_structure": "a calculated one from the Alexandria database"}, "ground_state": {"method": "r²SCAN+U+rVV10", "program": "dft", "energy_above_hull_meV_per_atom": 40, "magnetic_order": "ferromagnetic", "kind_of_order_is_decided_in_this_method": false}, "notes_on_the_results": {"notes": ["The anisotropy is not settled, since second variation couldn't be solved, and self-consistent runs alone aren't made for an order of so low a symmetry. The finest k-mesh has 60 points, with a smearing of 0.05 eV.", "The remaining notes are on the crystal's structure and ground state.", "The crystal's relaxation moved far from the starting structure.", "The crystal's relaxation began in space group R3 with 10 atoms in the primitive cell, and didn't keep that symmetry.", "The magnetic order is undecided, since the lowest states are too close to rank with confidence.", "The gap depends on the order: in r²SCAN+U+rVV10 and on the same k-points, another state, with opposed spins and no net moment, has a gap that is 0.08 eV wider."]}, "run_times": {"this_calculation": ["r²SCAN single point with force-theorem magnetic anisotropy, stopped by an error (10 atoms, 36 k-points, spin-polarised): 44 s on 16 vCPUs (Intel Xeon).", "r²SCAN single point (10 atoms, 36 k-points, spin-polarised): 1.9 min on 4 vCPUs (Intel Xeon).", "r²SCAN single point (10 atoms, 60 k-points, spin-polarised): 35 s on 16 vCPUs (Intel Xeon).", "pymatgen, Ewald sums of magnetic dipoles: 1 s on 4 vCPUs (AMD EPYC).", "Together these used 29 vCPU-minutes."]}}